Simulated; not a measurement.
{"formula": "C40H24S2", "space_group": "P-1", "property": "Bader charges", "method": {"name": "r²SCAN+rVV10, with Bader's analysis of the density", "program": "our DFT code", "known_error": "In our tests on over 100 crystals, our DFT code's and VASP's mean charges of an element differed by 0.01 e in the median, and by about 0.3 e at most, in perchlorates, where our DFT code's match a calculation with all the electrons."}, "notes": ["Sites are numbered by element in the order of the structure's list, and are given only where an element's atoms differ by 0.05 e or more.", "A Bader charge is not an oxidation state: in a salt it's usually smaller, and in an alloy it also counts how the atoms share the space.", "Our own script averages the atoms' charges, and gives any maximum of the density on a bond between two like atoms of a non-metal or metalloid to those atoms."], "caution": "The crystal's structure or ground state is in some doubt; see the notes after the results.", "values": {"mean_charges_e": {"C": -0.05, "H": 0.06, "S": 0.26}, "charges_of_unlike_sites_e": {"C1": 0.01, "C2": -0.3, "C3": -0.01, "C4": -0.04, "C5": -0.22, "C6": -0.04, "C7": -0.03, "C8": -0.03, "C9": -0.04, "C10": 0.0, "C11": -0.03, "C12": -0.05, "C13": -0.01, "C14": -0.04, "C15": -0.01, "C16": -0.03, "C17": -0.03, "C18": 0.01, "C19": -0.04, "C20": -0.01, "H1": 0.1, "H2": 0.09, "H3": 0.04, "H4": 0.05, "H5": 0.07, "H6": 0.05, "H7": 0.06, "H8": 0.05, "H9": 0.03, "H10": 0.04, "H11": 0.04, "H12": 0.07}, "mean_basin_volumes_Å3": {"C": 10.9, "H": 6.7, "S": 23.5}}, "structure": {"cell": {"a": 7.283, "b": 8.545, "c": 11.755, "alpha": 71.64, "beta": 76.07, "gamma": 75.32}, "sites": [["C", "2i", 0.0239, 0.0229, 0.3015], ["C", "2i", 0.0288, 0.8994, 0.1512], ["C", "2i", 0.0571, 0.9698, 0.7981], ["C", "2i", 0.1711, 0.4204, 0.1469], ["C", "2i", 0.1723, 0.8874, 0.3262], ["C", "2i", 0.213, 0.5428, 0.5247], ["C", "2i", 0.2327, 0.3353, 0.2571], ["C", "2i", 0.2309, 0.4048, 0.6257], ["C", "2i", 0.2504, 0.3612, 0.0448], ["C", "2i", 0.2851, 0.8393, 0.4221], ["C", "2i", 0.2908, 0.6803, 0.5147], ["C", "2i", 0.32, 0.4083, 0.7171], ["C", "2i", 0.3732, 0.1889, 0.267], ["C", "2i", 0.3905, 0.2148, 0.0539], ["C", "2i", 0.3901, 0.9344, 0.4502], ["C", "2i", 0.388, 0.6819, 0.6054], ["C", "2i", 0.3972, 0.5463, 0.7087], ["C", "2i", 0.4357, 0.0962, 0.3853], ["C", "2i", 0.4509, 0.129, 0.1644], ["C", "2i", 0.4574, 0.8404, 0.5642], ["H", "2i", -0.004, 0.8732, 0.0749], ["H", "2i", 0.0246, 0.8867, 0.6455], ["H", "2i", 0.0599, 0.5328, 0.1417], ["H", "2i", 0.1411, 0.5434, 0.4539], ["H", "2i", 0.1743, 0.8714, 0.8307], ["H", "2i", 0.1692, 0.3811, 0.3367], ["H", "2i", 0.1761, 0.2944, 0.6335], ["H", "2i", 0.2031, 0.429, 0.9587], ["H", "2i", 0.3306, 0.3007, 0.7962], ["H", "2i", 0.4543, 0.1673, 0.975], ["H", "2i", 0.4419, 0.9864, 0.8278], ["H", "2i", 0.4651, 0.5448, 0.7815], ["S", "2i", 0.2083, 0.7677, 0.2253]], "relaxed_in": "r²SCAN+rVV10", "starting_structure": "a measured one from the Crystallography Open Database"}, "ground_state": {"method": "r²SCAN+rVV10", "program": "our DFT code", "energy_above_hull_meV_per_atom": 191, "magnetic_order": "none"}, "notes_on_the_results": {"notes": ["The basins leave out 3% of the cell, where the density is under 0.001 electrons per bohr³.", "The remaining notes are on the crystal's structure and ground state.", "Its volume ends 5% smaller than in the measured structure from which it began. The calculation leaves out thermal and zero-point expansion.", "In our tests on crystals of molecules, so narrow a gap in r²SCAN+rVV10 was typically 25 to 40% narrower than HSE06's, which may itself be too narrow."]}, "run_times": {"this_property": ["Our DFT code, r²SCAN+rVV10 single point with Bader charges (66 atoms, 60 k-points): 43 s on 16 vCPUs (AMD EPYC)."]}}